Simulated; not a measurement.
{"formula": "CuZn(SeO3)2", "space_group": "P2_1/c", "property": "magnetic ordering temperature, exchange couplings and magnons", "method": {"name": "r²SCAN+U (U = 3 eV on Cu) fit to collinear orders' energies, with a classical Monte Carlo", "program": "The DFT code and UppASD 6.0.2", "known_error": "Our tests had too few crystals with such spins to give its error."}, "notes": ["These values belong to the calculated collinear order, which may well not be the real one, and another order would have others.", "The couplings are from the energies of collinear orders, with the relaxed crystal held. 18 runs were made, in cells of up to 40 atoms. The k-meshes have 24 to 40 points.", "Without a U, this fit gave KCuF₃ five times its measured temperature, so with spins on Cu its temperatures may be far too high.", "The model leaves out anisotropy, which can hold a collinear order against a small gain.", "The Curie–Weiss temperature is much rougher than an ordering temperature, and can have the wrong sign where couplings compete.", "A coupling's neighbours are the number of such pairs that an atom of its first site has, on average.", "With the same couplings, quantum spins S would have mean-field and Curie–Weiss temperatures (S + 1)/S times as large as these classical ones.", "With a U the couplings and magnons may still be too strong. Classical spins order too low, which can hide that in the temperature.", "The remaining notes are on the crystal's structure and ground state.", "In our tests on ten oxides and oxychlorides of divalent Cu, the gap in r²SCAN with a U missed measured ones by 0.4 eV on average, and was from 1.0 too narrow to 0.4 too wide.", "r²SCAN+U can choose the wrong magnetic order, or give one to a crystal that really has none."], "caution": "Some of these results are doubtful; see the notes after them.", "structure": {"cell": {"a": 5.221, "b": 5.94, "c": 9.007, "beta": 123.47}, "sites": [["Cu", "2a", 0, 0, 0], ["Zn", "2d", 0.5, 0, 0.5], ["Se", "4e", 0.2586, 0.0378, 0.7544], ["O", "4e", 0.0658, 0.5734, 0.7406], ["O", "4e", 0.1857, 0.1971, 0.5754], ["O", "4e", 0.4664, 0.7019, 0.5748]], "relaxed_in": "r²SCAN+U (U = 3 eV on Cu)", "starting_structure": "a calculated one from the Alexandria database"}, "values": {"curie_temperature_K": null, "mean_field_temperature_K": null, "curie_weiss_temperature_K": 9.0, "model_keeps_the_order": false, "magnon_bandwidth_meV": null, "mean_spins_with_what_they_induce_μB": {"Cu": 1.0}, "chief_couplings": [{"pair": "Cu–Cu", "distance_Å": 5.39, "neighbours": 4, "J_meV": 0.61}, {"pair": "Cu–Cu", "distance_Å": 5.52, "neighbours": 4, "J_meV": 0.02}, {"pair": "Cu–Cu", "distance_Å": 5.94, "neighbours": 2, "J_meV": 0.03}, {"pair": "Cu–Cu", "distance_Å": 7.52, "neighbours": 2, "J_meV": -0.04}, {"pair": "Cu–Cu", "distance_Å": 7.91, "neighbours": 2, "J_meV": -0.05}, {"pair": "Cu–Cu", "distance_Å": 9.01, "neighbours": 2, "J_meV": -0.03}]}, "ground_state": {"method": "r²SCAN+U", "program": "dft", "energy_above_hull_meV_per_atom": 38, "magnetic_order": "ferromagnetic", "kind_of_order_is_decided_in_this_method": false}, "notes_on_the_results": {"notes": ["They are fitted to E = −Σ J e·e over pairs of unit vectors, so a positive J favours parallel spins. There are 7 couplings, out to 9.0 Å, which take in those of longer bonds. Of the couplings, 1 is too small to tell from none, and taken as none. The fit has no separate term for one bond within that reach, at 7.91 Å, so its coupling is either missing or taken in by others. The fit misses the energies by 0.01 meV per spin, where those energies span 2.6 meV per spin. One of the orders lies 0.09 meV per spin below the calculated order.", "All of one atom's couplings add up to: Cu +2.32 meV.", "Cooled in UppASD, the model ends in another collinear order, 0.10 meV per spin below this order. That gain is 7.6% of the cooled state's energy. In that state the Cu–Cu pairs at 5.52 Å that are parallel in this order have a mean cosine of −1.00, and the Cu–Cu pairs at 7.91 Å that are parallel in this order have a mean cosine of −1.00.", "In a classical Monte Carlo (UppASD) the cooled state orders at 5.8 K, against 9.7 K in mean field. Since that state isn't the collinear order that was calculated, neither of its temperatures is given as a value.", "The remaining notes are on the crystal's structure and ground state.", "The magnetic order is undecided, since the lowest states are too close to rank with confidence.", "The gap depends on the order: in r²SCAN+U and on the same k-points, another state, with opposed spins and no net moment, has a gap that is 0.07 eV wider."]}, "run_times": {"this_property": ["r²SCAN+U single point, 17 runs (spin-polarised): from 11 s to 26 s (both of those: 40 atoms, 24 k-points) on 16 vCPUs (AMD EPYC), summing to 5.4 min.", "r²SCAN+U single point (20 atoms, 40 k-points, spin-polarised): 22 s on 4 vCPUs (AMD EPYC).", "UppASD, classical Heisenberg Monte Carlo temperature scan with the model's ground state (2 spins and 16 couplings per cell, supercells of some thousands of spins): 30 s on 16 vCPUs (AMD EPYC).", "Together these used 96 vCPU-minutes."]}}